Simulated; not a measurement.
{"formula": "BaAgAmSe3", "space_group": "Cmcm", "property": "relaxed structure and formation energy", "method": {"name": "r²SCAN+rVV10", "program": "dft", "known_error": "On compounds of Pa to Cm in our tests, with or without rVV10, it missed over 50 measured formation enthalpies by 0.07 to 0.08 eV per atom and 147 volumes by 2.2% on average."}, "notes": ["DFT took every step of the relaxation. No distortion of lower symmetry was looked for, except any that an order of spins or orbitals brings, so the crystal may be unstable against one.", "The values with spin–orbit coupling rest on a further run, with no atom moved and the spins started along c. All the others leave it out. With Pa to Cm we haven't tested the coupling's effect on the formation energy against measurement, and it can differ much between functionals and between programs.", "The hull is built from a list of measured and predicted phases of these elements, in the same method. Most of those were relaxed by a learned potential and then loosely by DFT, which in a few left the potential's cell as it was.", "In our tests the cohesive energies of 22 transition metals missed by 0.4 eV per atom on average, and a compound carries its elements' errors in proportion.", "In our tests the cohesive energies of Th to Cm missed by up to 1 eV per atom.", "The density takes Am's mass number as 243.", "The states at the Fermi level are averaged over about 0.1 eV.", "A label such as Se1 counts that element's sites, in the structure's order.", "Our list of phases has no other structure of this formula, so none was compared.", "Nearly all the compounds of Am from which the hull is built are copies of like elements' compounds, so a missing competing phase is likelier than usual.", "A partly filled 5f shell has several states in r²SCAN, and a calculation can end in one that is up to 0.1 eV per atom above the lowest, with another gap and another ranking of the magnetic orders. In our tests against measurement, r²SCAN bound trivalent americium too weakly, by about 0.8 eV for each Am atom, and tetravalent by 0.4. So it can make americium divalent where it really isn't.", "The moments on americium are the spins alone, without the orbital moment. In trivalent americium, the usual kind, the orbital moment cancels the spin, so americium may really have no moment.", "Americium has no stable isotope, so this crystal is radioactive.", "r²SCAN puts the filled 5f levels of americium too high and the empty ones too low, which can close a gap, and then makes its magnetic order unreliable.", "r²SCAN+rVV10 can give a metal moments that are too large, or that the real one lacks, and can choose the wrong order."], "values": {"formation_energy_eV_per_atom": -1.648, "energy_above_hull_meV_per_atom": 0, "cohesive_energy_eV_per_atom": 4.34, "band_gap_eV": 0.0, "states_at_fermi_level_per_eV_per_atom": 0.54, "unenhanced_sommerfeld_coefficient_mJ_per_K2_per_mol_of_atoms": 1.28, "density_g_per_cm3": 7.34, "volume_Å3_per_atom": 27.33, "magnetic_order": "ferromagnetic", "kind_of_order_is_decided_in_this_method": true, "net_moment_μB_per_formula_unit": 6.0, "formation_energy_with_spin_orbit_eV_per_atom": -1.665, "band_gap_with_spin_orbit_eV": 0.0, "states_at_fermi_level_with_spin_orbit_per_eV_per_atom": 0.6, "dimensions_of_bonding": 3, "is_polar": false, "nearest_neighbours_Å": {"Ag–Se": 2.62, "Am–Se": 2.92, "Ba–Se": 3.23}, "neighbours": {"Ag": "4 Se (2 at 2.62 and 2 at 2.66 Å) and 4 Am at 3.48 Å [AgSe₄ tetrahedron]", "Ba": "8 Se (2 at 3.23, 4 at 3.42 and 2 at 3.62 Å)", "Am": "6 Se (2 at 2.92 and 4 at 2.96 Å) and 4 Ag at 3.48 Å [AmSe₆ octahedron, angles 85 to 95°]", "Se1": "2 Ag at 2.66 Å, 2 Am at 2.92 Å and 2 Ba at 3.23 Å", "Se2": "1 Ag at 2.62 Å, 2 Am at 2.96 Å and 3 Ba (2 at 3.42 and 1 at 3.62 Å)"}, "shortest_distances_of_other_pairs_Å": {"Ag–Ba": 3.78}, "lowest_mixture_of_other_formulas": [{"formula": "BaAg2Se2", "space_group": "Pnma", "share_of_atoms": 0.417, "formation_energy_eV_per_atom": -1.047, "structure_is_by_analogy": true}, {"formula": "Am3Se4", "space_group": "I-43d", "share_of_atoms": 0.292, "formation_energy_eV_per_atom": -2.002, "structure_is_by_analogy": true}, {"formula": "BaSe", "space_group": "Fm-3m", "share_of_atoms": 0.167, "formation_energy_eV_per_atom": -2.395, "structure_is_from": "the Materials Project"}, {"formula": "AmSe2", "space_group": "P2_1/c", "share_of_atoms": 0.125, "formation_energy_eV_per_atom": -1.591, "structure_is_by_analogy": true}], "energy_above_that_mixture_meV_per_atom": -30}, "structure": {"cell": {"a": 4.32, "b": 14.1, "c": 10.77}, "sites": [["Ag", "4c", 0, 0.4701, 0.25], ["Ba", "4c", 0, 0.7499, 0.25], ["Am", "4a", 0, 0, 0], ["Se", "4c", 0, 0.08, 0.25], ["Se", "8f", 0, 0.3616, 0.0523]], "relaxed_in": "r²SCAN+rVV10", "before_relaxation": {"source": "a guess, made by putting other elements into another crystal's structure, with its cell estimated from like compounds, by learned potentials and a fit to DFT's volumes", "space_group": "Cmcm", "cell": {"a": 4.338, "b": 14.324, "c": 10.897}, "sites": [["Ag", "4c", 0, 0.4718, 0.25], ["Ba", "4c", 0, 0.751, 0.25], ["Am", "4a", 0, 0, 0], ["Se", "4c", 0, 0.081, 0.25], ["Se", "8f", 0, 0.362, 0.0581]]}}, "notes_on_the_results": {"notes": ["Through its 4 Se, Ag shares edges with 3 Ba and 4 Am, and corners with 2 Ag (Ag–Se–Ag 109°) and 4 Ba. Through its 8 Se, Ba shares faces with 2 Ba, edges with 3 Ag, 4 Ba and 6 Am, and corners with 4 Ag and 4 Am. Through its 6 Se, Am shares edges with 4 Ag, 6 Ba and 2 Am, and corners with 4 Ba and 2 Am (Am–Se–Am 135°).", "The formation energy is relative to fcc Ag, bcc Ba, double hcp Am (antiferromagnetic in r²SCAN+rVV10, unlike the real metal) and trigonal Se.", "The relaxed crystal is itself among the listed phases, one built by analogy with a form of BaYAgSe₃."]}, "run_times": {"relaxation_and_ground_state": ["r²SCAN+rVV10 single point (12 atoms, 48 k-points, spin-polarised): 3.7 min on 4 vCPUs (Intel Xeon).", "r²SCAN+rVV10 single point, 15 runs (spin-polarised): from 46 s (12 atoms, 120 k-points, light settings) to 5.5 min (24 atoms, 72 k-points, light settings) on 16 vCPUs, summing to 28 min.", "r²SCAN+rVV10 relaxation (12 atoms, 108 k-points, spin-polarised, 7 steps): 6.7 min on 16 vCPUs (Intel Xeon).", "r²SCAN+rVV10 single point with band energies, 2 runs (12 atoms, 288 k-points, spin-polarised): 2.2 min (bands at 31 k-points) and 3.4 min (bands at 140 k-points) on 16 vCPUs (Intel Xeon).", "r²SCAN+rVV10 single point with density of states (12 atoms, 81 k-points, 648-point k-mesh for the density of states, spin-polarised): 74 s on 16 vCPUs (Intel Xeon).", "r²SCAN+rVV10+SOC single point with density of states (12 atoms, 81 k-points, 648-point k-mesh for the density of states): 10 min on 16 vCPUs (Intel Xeon).", "Together these used 14 vCPU-hours."]}}